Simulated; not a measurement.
{"about": "The threshold displacement energy is the least kinetic energy that one atom of a crystal has to be given for a defect to be left behind. It decides which ions and electrons damage the crystal in plasma etching, ion implantation and electron microscopy, and it depends strongly on the direction of the kick.", "case": "Al, bonded to 6 O, in Al2O3 (corundum structure), kicked in one direction (random direction 6, along [1 −0.12 −0.88 −0.05], 38° from pointing at a bonded neighbour)", "series": ["Displacing Al, bonded to 6 O, in Al2O3 (corundum structure), as the kick's direction (indexed in hexagonal axes) changes", "Displacing an atom A, bonded to 6 X, in crystals A2X3 of the corundum structure, with the kick's direction fixed (random direction 6, along [1 −0.12 −0.88 −0.05], 38° from pointing at a bonded neighbour), as the crystal changes"], "method": "Born–Oppenheimer molecular dynamics in r²SCAN, in VASP (plane waves to 400 eV, the PAW files Al_GW, O_GW_new, the Γ point alone, no spin, and Gaussian smearing of 0.1 eV), in a cell of 190 atoms at the lattice constants of r²SCAN. One atom of the relaxed crystal is given the kick, and our own velocity Verlet integrator moves the atoms on VASP's forces. Friction on the half of the atoms that lie farthest from the kick stands in for the rest of the crystal. A trajectory ends once every atom is back on a site of its own element, though not necessarily its first one, or once the damage has stopped changing. What is left is then relaxed, and counts as damage if an atom is still out of place and the cell lies over 0.5 eV above the perfect one. The kick is raised in strides of 20%, or more while no atom gets far, and the first stride that leaves damage is halved. Where an atom first went over 1.8 bonds and came back, at under two thirds of the threshold, the kicks 9.5% on either side are tried too.", "limits": "The nuclei are classical and start at rest, with no thermal or zero-point motion, which would blur the threshold. The electrons stay in their lowest state without spin, so excited states and doping play no part. The cell as a whole is neutral, though a vacancy and an interstitial in it can take opposite charges. Damage counts as lasting if it's still there at the end, however small the barrier to its healing, so much of it may not survive at room temperature. A stronger kick doesn't always leave more damage, and a narrow window of damage can be missed between the kicks that were tried, or below them.", "tests_of_the_method": "The cell's size, the friction and the rules for ending a trajectory were tested without DFT, on 180 thresholds in eight classical models of Si, diamond, SiC, GaN, CdTe, quartz and MgO, against longer runs in cells of about 4,000 atoms with no friction, and with the damage relaxed in both. Of the thresholds for any damage, 60% were the same and 86% within 20%, but 8% differed by over a factor of 1.5, and those for a vacancy and an interstitial did about as well. In the same models a search in steps of 9.5% found a lower window of damage in a tenth of the cases, a median 30% lower. The PAW files' errors at short range are from two free atoms' energy in r²SCAN, in VASP at 400 eV, less that with all electrons, in PySCF. Of 24 relaxed vacancy–interstitial pairs that were drawn at random (in Al2O3, AlN, GaAs, Ge, MgO, Si3N4, SiC, SiGe, SiO2), and run for 0.5 ps at about 250 K, 24 lasted. ", "lab_check": "In oxides this method missed its check against measurements. It sets r²SCAN's least threshold for a vacancy and an interstitial, over 10 to 16 directions, against one study's least threshold for each atom, as measured by irradiation with electrons: Al in Al2O3, 16.4 against 18 eV (−9%, Radiation Effects 74, 181 (1983)); O in Al2O3, 21.6 against 76 eV (−72%, Radiation Effects 74, 181 (1983)); O in MgO, 19.7 against 49 eV (−60%, J. Chem. Phys. 90, 807 (1989)). Other measurements for O in Al2O3 run from 40 to 90 eV. The median error is 60%, against a pass mark of 25%. Of the 3 pairs whose measured values differ by a factor of 1.5 or more, 3 are in the right order, against a mark of 80%, and the error in their log ratios is 81% of those ratios' size, against a mark of 50%. That is 3 of the 6 atoms that were planned, and the rest were left out for their cost and their little use in chips. Our damage may be among any element and has to last only a picosecond or less, whereas a measurement is put down to one element, and sees only defects that last far longer. The cause of the miss isn't known. These lowest pairs were each run for 0.5 ps at about 280 K and at 890 K. That of O in Al2O3 healed in one of its two runs, but the next lowest, at 23.7 eV, lasted, as did the other two.", "crystal_in_r²SCAN": {"name": "Al2O3 (corundum structure)", "axes_in_which_directions_are_indexed_Å": {"a": [4.753, 0.0, 0.0], "b": [-2.376, 4.116, 0.0], "c": [0.0, 0.0, 12.973]}, "volume_per_atom_Å³": 8.46, "masses_Da": {"Al": 26.98, "O": 16.0}, "shortest_distance_between_the_supercell's_images_Å": 12.7, "the_struck_atom's_bonds_Å": {"O": [1.85, 1.85, 1.85, 1.97, 1.97, 1.97]}, "the_struck_atom's_Bader_charge": 2.52, "mean_Bader_charges": {"Al": 2.52, "O": -1.68}}, "direction": {"name": "random direction 6, along [1 −0.12 −0.88 −0.05], 38° from pointing at a bonded neighbour", "unit_vector": [0.912, 0.4, -0.085], "atoms_near_its_line": [{"element": "O", "ahead_Å": 0.14, "aside_Å": 1.85}, {"element": "O", "ahead_Å": 1.22, "aside_Å": 1.55}, {"element": "O", "ahead_Å": 1.46, "aside_Å": 1.14}, {"element": "Al", "ahead_Å": 2.68, "aside_Å": 0.77}, {"element": "O", "ahead_Å": 2.95, "aside_Å": 1.29}, {"element": "O", "ahead_Å": 3.96, "aside_Å": 1.27}, {"element": "O", "ahead_Å": 4.06, "aside_Å": 1.73}]}, "threshold_displacement_energy_in_r²SCAN": {"for_any_lasting_damage": {"eV": 77.5, "between_eV": [74.0, 81.0]}, "for_a_vacancy_and_an_interstitial": {"eV": 77.5, "between_eV": [74.0, 81.0]}, "about": "Each is the middle of the two kicks that it lies between. The second needs an empty site: one that is left over when as many sites as possible are each given an atom of their own, within 0.8 of their shortest bond, or 0.65 for an atom of another element that has a nearer site. The second is usually sought up to three times the first, or 153 eV. The first also counts switched bonds and swapped atoms, if they cost over 0.5 eV. Either counts damage among any of the crystal's elements, and not only the struck one."}, "kicks_tried_in_r²SCAN": [{"kick_eV": 11.9, "outcome": "no damage: the crystal healed", "farthest_move_of_the_struck_atom_Å": 1.22, "most_kinetic_energy_of_another_atom_eV": 1.7, "fs": 126, "steps": 43, "drift_in_energy_as_percent_of_the_kick": 1.6}, {"kick_eV": 14.3, "outcome": "no damage: the crystal healed", "farthest_move_of_the_struck_atom_Å": 1.35, "most_kinetic_energy_of_another_atom_eV": 2.2, "fs": 138, "steps": 47, "drift_in_energy_as_percent_of_the_kick": 1.2}, {"kick_eV": 17.2, "outcome": "no damage: the crystal healed", "farthest_move_of_the_struck_atom_Å": 1.46, "most_kinetic_energy_of_another_atom_eV": 2.9, "fs": 130, "steps": 46, "drift_in_energy_as_percent_of_the_kick": 0.9}, {"kick_eV": 20.6, "outcome": "no damage: the crystal healed", "farthest_move_of_the_struck_atom_Å": 1.55, "most_kinetic_energy_of_another_atom_eV": 3.7, "fs": 159, "steps": 61, "drift_in_energy_as_percent_of_the_kick": 1.0}, {"kick_eV": 24.8, "outcome": "no damage: the crystal healed", "farthest_move_of_the_struck_atom_Å": 1.65, "most_kinetic_energy_of_another_atom_eV": 5.0, "fs": 148, "steps": 62, "drift_in_energy_as_percent_of_the_kick": 0.8}, {"kick_eV": 29.7, "outcome": "no damage: the crystal healed", "farthest_move_of_the_struck_atom_Å": 1.76, "most_kinetic_energy_of_another_atom_eV": 6.4, "fs": 142, "steps": 64, "drift_in_energy_as_percent_of_the_kick": 0.8}, {"kick_eV": 35.7, "outcome": "no damage: the crystal healed", "farthest_move_of_the_struck_atom_Å": 1.88, "most_kinetic_energy_of_another_atom_eV": 8.3, "fs": 125, "steps": 68, "drift_in_energy_as_percent_of_the_kick": 0.5}, {"kick_eV": 42.8, "outcome": "no damage: the crystal healed", "farthest_move_of_the_struck_atom_Å": 2.0, "most_kinetic_energy_of_another_atom_eV": 10.7, "fs": 126, "steps": 75, "drift_in_energy_as_percent_of_the_kick": 0.4}, {"kick_eV": 51.4, "outcome": "no damage: the crystal healed", "farthest_move_of_the_struck_atom_Å": 2.13, "most_kinetic_energy_of_another_atom_eV": 13.7, "fs": 134, "steps": 81, "drift_in_energy_as_percent_of_the_kick": 0.3}, {"kick_eV": 61.6, "outcome": "no damage: the crystal healed", "farthest_move_of_the_struck_atom_Å": 2.28, "most_kinetic_energy_of_another_atom_eV": 17.3, "fs": 145, "steps": 89, "drift_in_energy_as_percent_of_the_kick": 0.1}, {"kick_eV": 74.0, "outcome": "no damage: the crystal healed", "farthest_move_of_the_struck_atom_Å": 2.55, "most_kinetic_energy_of_another_atom_eV": 21.6, "fs": 147, "steps": 97, "drift_in_energy_as_percent_of_the_kick": 0.4}, {"kick_eV": 81.0, "outcome": "damage (empty sites: 1 O; atoms between sites or sharing one: 2 O)", "farthest_move_of_the_struck_atom_Å": 2.82, "most_kinetic_energy_of_another_atom_eV": 23.9, "stored_energy_eV": 11.68, "fs": 445, "steps": 185, "drift_in_energy_as_percent_of_the_kick": -0.3}, {"kick_eV": 88.7, "outcome": "damage (empty sites: 1 O; atoms between sites or sharing one: 2 O)", "farthest_move_of_the_struck_atom_Å": 3.21, "most_kinetic_energy_of_another_atom_eV": 26.2, "stored_energy_eV": 11.49, "fs": 412, "steps": 181, "drift_in_energy_as_percent_of_the_kick": -0.5}], "course_of_the_weakest_damaging_kick_in_r²SCAN": {"kick_eV": 81.0, "columns": ["fs", "the struck atom's distance from its site, Å", "its kinetic energy, eV", "the cell's potential energy, eV"], "rows": [[3.28, 0.78, 71.93, 8.79], [4.72, 1.09, 62.65, 16.48], [7.32, 1.6, 47.45, 25.35], [10.95, 2.17, 25.44, 36.43], [16.36, 2.55, 1.88, 24.56], [24.12, 2.71, 0.68, 40.85], [36.03, 2.8, 0.1, 48.14], [53.93, 2.8, 0.33, 54.73], [81.34, 2.51, 0.2, 49.17], [121.72, 2.1, 0.91, 44.98], [180.77, 1.15, 0.62, 39.79], [271.66, 0.15, 0.03, 30.49], [407.78, 0.14, 0.02, 21.96]], "highest_potential_energy": {"eV": 55.07, "as_percent_of_the_kick": 68, "fs": 58.9, "the_struck_atom's_distance_from_its_site_Å": 2.78}, "most_kinetic_energy_of_another_atom": {"element": "Al", "eV": 23.86, "fs": 17.7}, "closest_approaches_Å": {"Al–Al": 1.3, "Al–O": 1.16, "O–O": 1.3}, "error_of_the_PAW_files_for_two_free_atoms_that_close_as_percent_of_the_kick": {"Al–Al": -0.4, "Al–O": -0.2, "O–O": 0.0}}, "what_it_leaves_in_r²SCAN": {"kick_eV": 81.0, "the_struck_atom_ends": "on its own site, 0.0 Å from its start", "empty_sites": [{"element": "O", "from_the_struck_atom's_site_Å": 3.22}], "atoms_out_of_place": 2, "those_atoms": [{"atom": "another O (number 47)", "moved_Å": 3.92, "nearest_site": "O", "from_that_site_Å": 0.56, "from_the_nearest_empty_site_or_its_periodic_image_Å": 3.92, "shares_that_site_with_number": 46, "neighbours_Å": [["O", 1.42], ["Al", 1.83], ["Al", 1.84], ["Al", 1.95]]}, {"atom": "another O (number 46)", "moved_Å": 0.88, "nearest_site": "O", "from_that_site_Å": 0.88, "from_the_nearest_empty_site_or_its_periodic_image_Å": 4.14, "shares_that_site_with_number": 47, "neighbours_Å": [["O", 1.42], ["Al", 1.73], ["Al", 1.92]]}], "atoms_that_took_a_like_atom's_site": 0, "stored_energy_eV": 11.68, "stored_as_percent_of_the_kick": 14}, "energies_by_method": {"about": "Single points in VASP, without spin, on the r²SCAN structures from the kick of 81.0 eV, each less the perfect cell's energy in the same method. They show how far the methods agree on the energies behind the threshold, and aren't thresholds themselves.", "potential_energy_of_its_highest_frame": {"r²SCAN": {"eV": 55.07}, "PBEsol": {"eV": 52.9, "percent_over_r²SCAN": -3.9}, "RPBE": {"eV": 54.88, "percent_over_r²SCAN": -0.3}, "HSE06": {"eV": 54.34, "percent_over_r²SCAN": -1.3}, "with_other_settings": {"r²SCAN on four k-points": {"eV": 55.13, "percent_over_r²SCAN": 0.1}, "r²SCAN at 900 eV, with the PAW files Al_GW, O_h_GW": {"eV": 54.69, "percent_over_r²SCAN": -0.7}}, "the_methods_agree_on_its_sign": true}, "energy_stored_in_the_relaxed_damage": {"r²SCAN": {"eV": 11.68}, "PBEsol": {"eV": 10.88, "percent_over_r²SCAN": -6.9}, "RPBE": {"eV": 11.25, "percent_over_r²SCAN": -3.7}, "HSE06": {"eV": 11.42, "percent_over_r²SCAN": -2.2}, "with_other_settings": {"r²SCAN on four k-points": {"eV": 11.7, "percent_over_r²SCAN": 0.2}, "r²SCAN at 900 eV, with the PAW files Al_GW, O_h_GW": {"eV": 11.67, "percent_over_r²SCAN": -0.1}}, "the_methods_agree_on_its_sign": true}, "spin": "In r²SCAN, a start from parallel moments on the atoms around the damage finds no lower state with spin."}, "projectiles_from_r²SCAN's_threshold_for_any_damage": {"about": "The least energy with which each could hand a free atom of this element 77.5 eV, in one head-on collision. These aren't a real ion's thresholds: it loses energy on its way in and pushes on several atoms at once, but in a compound can hand on more by way of another element's atom.", "ions_eV": {"H": 558.0, "He": 172.0, "B": 94.9, "F": 79.9, "Ar": 80.5, "As": 99.5, "Xe": 137.0}, "electron_keV": 600.0}, "structures": {"about": "Lengths are in Å, positions are Cartesian, and atoms are counted from 0.", "primitive_cell": {"symbols": ["Al", "Al", "Al", "Al", "O", "O", "O", "O", "O", "O"], "cell": [[2.3763, 1.3719, 4.3244], [-2.3763, 1.3719, 4.3244], [0.0, -2.7439, 4.3244]], "positions": [[0.0, 0.0, 8.4078], [0.0, 0.0, 4.5653], [0.0, 0.0, 11.0518], [0.0, 0.0, 1.9213], [-0.9205, -1.3719, 5.4054], [0.9205, 1.3719, 7.5676], [1.6484, -0.1112, 5.4054], [-1.6484, 0.1112, 7.5676], [-0.7279, 1.4831, 5.4054], [0.7279, -1.4831, 7.5676]]}, "struck_atom_of_the_primitive_cell": 0, "supercell_in_primitive_vectors": [[2, -3, 0], [-3, 0, 2], [0, 2, -3]], "struck_atom_of_the_supercell": {"number": 0, "starts_at": [-4.752, -2.744, -0.24]}, "supercell_after_the_kick_of_81.0_eV": {"symbols": ["Al", "Al", "Al", "Al", "O", "O", "O", "O", "O", "O", "Al", "Al", "Al", "Al", "O", "O", "O", "O", "O", "O", "Al", "Al", "Al", "Al", "O", "O", "O", "O", "O", "O", "Al", "Al", "Al", "Al", "O", "O", "O", "O", "O", "O", "Al", "Al", "Al", "Al", "O", "O", "O", "O", "O", "O", "Al", "Al", "Al", "Al", "O", "O", "O", "O", "O", "O", "Al", "Al", "Al", "Al", "O", "O", "O", "O", "O", "O", "Al", "Al", "Al", "Al", "O", "O", "O", "O", "O", "O", "Al", "Al", "Al", "Al", "O", "O", "O", "O", "O", "O", "Al", "Al", "Al", "Al", "O", "O", "O", "O", "O", "O", "Al", "Al", "Al", "Al", "O", "O", "O", "O", "O", "O", "Al", "Al", "Al", "Al", "O", "O", "O", "O", "O", "O", "Al", "Al", "Al", "Al", "O", "O", "O", "O", "O", "O", "Al", "Al", "Al", "Al", "O", "O", "O", "O", "O", "O", "Al", "Al", "Al", "Al", "O", "O", "O", "O", "O", "O", "Al", "Al", "Al", "Al", "O", "O", "O", "O", "O", "O", "Al", "Al", "Al", "Al", "O", "O", "O", "O", "O", "O", "Al", "Al", "Al", "Al", "O", "O", "O", "O", "O", "O", "Al", "Al", "Al", "Al", "O", "O", "O", "O", "O", "O"], "cell": [[11.8813, -1.3719, -4.3244], [-7.1288, -9.6036, -4.3244], [-4.7525, 10.9755, -4.3244]], "positions": [[-4.75, -2.75, -0.24], [-4.76, -2.74, -4.08], [-4.75, -2.74, 2.4], [-4.76, -2.74, -6.73], [-5.66, -4.11, -3.24], [-3.82, -1.38, -1.08], [-3.11, -2.84, -3.24], [-6.4, -2.64, -1.08], [-5.49, -1.26, -3.24], [-4.01, -4.22, -1.08], [-4.75, -5.47, 4.08], [-4.74, -5.49, 0.24], [-4.75, -5.48, 6.73], [-4.73, -5.48, -2.4], [-5.66, -6.86, 1.08], [-3.84, -4.11, 3.24], [-3.1, -5.6, 1.08], [-6.39, -5.38, 3.24], [-5.47, -4.01, 1.08], [-4.02, -6.96, 3.24], [-7.13, 1.38, -0.23], [-7.14, 1.37, -4.08], [-7.06, 1.41, 2.41], [-7.13, 1.37, -6.72], [-8.05, 0.0, -3.23], [-6.21, 2.74, -1.08], [-5.49, 1.26, -3.24], [-8.79, 1.48, -1.07], [-7.86, 2.85, -3.24], [-6.41, -0.11, -1.07], [2.37, -6.88, -0.22], [2.39, -6.93, -4.08], [2.38, -6.86, 2.41], [2.38, -6.87, -6.74], [1.45, -8.27, -3.25], [3.32, -5.52, -1.05], [4.04, -6.99, -3.25], [0.73, -6.77, -1.06], [1.67, -5.53, -3.22], [3.1, -8.34, -1.09], [-0.07, -2.75, -0.3], [-0.06, -2.71, -4.14], [0.0, -2.75, 2.38], [-0.01, -2.73, -6.77], [-0.93, -4.11, -3.25], [0.92, -1.34, -1.06], [1.63, -2.02, -3.53], [1.53, -3.4, -3.24], [-0.76, -1.24, -3.25], [0.74, -4.26, -1.05], [0.0, -5.48, 4.08], [0.0, -5.49, 0.24], [0.0, -5.49, 6.72], [0.01, -5.5, -2.41], [-0.92, -6.86, 1.09], [0.92, -4.12, 3.24], [1.65, -5.61, 1.09], [-1.65, -5.38, 3.24], [-0.74, -4.01, 1.08], [0.73, -6.97, 3.24], [-2.38, 1.38, -0.24], [-2.39, 1.37, -4.09], [-2.37, 1.37, 2.4], [-2.38, 1.36, -6.72], [-3.31, 0.01, -3.24], [-1.46, 2.75, -1.08], [-0.75, 1.28, -3.24], [-4.02, 1.48, -1.08], [-3.11, 2.85, -3.24], [-1.65, -0.12, -1.08], [-2.38, -1.37, 4.08], [-2.38, -1.36, 0.24], [-2.39, -1.37, 6.72], [-2.39, -1.35, -2.41], [-3.29, -2.74, 1.07], [-1.46, 0.0, 3.23], [-0.74, -1.48, 1.07], [-4.02, -1.26, 3.24], [-3.1, 0.11, 1.08], [-1.65, -2.85, 3.23], [-4.75, 2.75, 4.09], [-4.75, 2.75, 0.24], [-4.75, 2.74, 6.73], [-4.76, 2.74, -2.4], [-5.64, 1.39, 1.09], [-3.83, 4.11, 3.23], [-3.1, 2.63, 1.08], [-6.38, 2.87, 3.25], [-5.48, 4.23, 1.08], [-4.02, 1.26, 3.24], [4.75, -2.73, -0.24], [4.74, -2.74, -4.07], [4.75, -2.74, 2.4], [4.74, -2.75, -6.72], [3.85, -4.14, -3.24], [5.68, -1.36, -1.07], [6.4, -2.85, -3.24], [3.09, -2.61, -1.11], [4.08, -1.22, -3.21], [5.48, -4.22, -1.08], [2.38, 1.41, -0.22], [2.39, 1.42, -4.09], [2.38, 1.38, 2.41], [2.37, 1.37, -6.73], [1.45, 0.16, -3.19], [3.3, 2.76, -1.08], [4.04, 1.29, -3.24], [0.73, 1.5, -1.06], [1.65, 2.89, -3.24], [3.16, -0.05, -1.03], [2.37, -1.37, 4.09], [2.35, -1.38, 0.28], [2.35, -1.38, 6.74], [2.47, -1.15, -2.29], [1.45, -2.75, 1.08], [3.29, 0.0, 3.24], [4.01, -1.48, 1.08], [0.73, -1.26, 3.23], [1.65, 0.12, 1.09], [3.1, -2.85, 3.24], [0.0, 5.49, -0.24], [0.0, 5.49, -4.08], [0.03, 5.48, 2.39], [0.02, 5.47, -6.73], [-0.92, 4.11, -3.24], [0.91, 6.86, -1.08], [1.65, 5.39, -3.24], [-1.64, 5.6, -1.08], [-0.74, 6.97, -3.25], [0.73, 4.01, -1.08], [0.02, 2.74, 4.08], [0.0, 2.75, 0.24], [0.0, 2.75, 6.72], [0.0, 2.75, -2.4], [-0.92, 1.37, 1.08], [0.93, 4.11, 3.24], [1.65, 2.64, 1.09], [-1.64, 2.83, 3.24], [-0.72, 4.22, 1.08], [0.73, 1.26, 3.24], [-0.01, 0.03, 8.39], [0.0, 0.0, 4.56], [-0.01, 0.02, 11.05], [0.0, 0.0, 1.92], [-0.94, -1.38, 5.37], [0.92, 1.39, 7.56], [1.65, -0.1, 5.39], [-1.66, 0.11, 7.56], [-0.73, 1.47, 5.4], [0.63, -1.41, 7.43], [-2.35, 6.74, 4.03], [-2.37, 6.86, 0.23], [-2.32, 6.79, 6.81], [-2.38, 6.86, -2.4], [-3.29, 5.48, 1.07], [-1.47, 8.2, 3.26], [-0.73, 6.75, 1.08], [-4.02, 6.98, 3.2], [-3.1, 8.34, 1.06], [-1.62, 5.33, 3.22], [7.12, -1.37, 4.09], [7.13, -1.37, 0.24], [7.12, -1.37, 6.73], [7.14, -1.37, -2.4], [6.2, -2.74, 1.08], [8.04, 0.0, 3.25], [8.77, -1.49, 1.08], [5.47, -1.27, 3.25], [6.39, 0.11, 1.08], [7.85, -2.85, 3.24], [4.74, 5.48, -0.23], [4.75, 5.49, -4.09], [4.8, 5.55, 2.44], [4.75, 5.49, -6.73], [3.84, 4.13, -3.24], [5.65, 6.85, -1.09], [6.4, 5.38, -3.26], [3.1, 5.6, -1.08], [4.01, 6.97, -3.25], [5.49, 4.01, -1.08], [4.76, 2.74, 4.08], [4.76, 2.75, 0.25], [4.75, 2.74, 6.73], [4.75, 2.77, -2.4], [3.84, 1.39, 1.1], [5.68, 4.11, 3.24], [6.4, 2.63, 1.08], [3.11, 2.86, 3.25], [4.03, 4.23, 1.08], [5.48, 1.26, 3.25]]}}, "run_times": ["r²SCAN relaxation of the crystal's own cell in VASP (10 atoms): 78 s on 16 vCPUs (AMD EPYC).", "r²SCAN relaxation in VASP (190 atoms): 475 s on 32 vCPUs (AMD EPYC).", "a leg of a r²SCAN trajectory in VASP, 24 runs (190 atoms): 304 to 3,681 s each on 32 vCPUs (AMD EPYC, Intel Xeon).", "r²SCAN relaxation after a trajectory, in VASP, 2 runs (190 atoms): 458 to 886 s each on 32 vCPUs (AMD EPYC, Intel Xeon).", "single points in VASP (r²SCAN, PBEsol, RPBE), 3 runs (190 atoms): 118 to 259 s each on 32 vCPUs (AMD EPYC, Intel Xeon).", "single point in VASP (r²SCAN), 7 runs (190 atoms): 162 to 545 s each on 32 vCPUs (AMD EPYC, Intel Xeon).", "single points in VASP (r²SCAN, HSE06), 3 runs (190 atoms): 746 to 964 s each on 32 vCPUs (AMD EPYC, Intel Xeon).", "r²SCAN single point in VASP, with Bader's charges by critic2 (190 atoms): 174 s on 32 vCPUs (AMD EPYC)."]}